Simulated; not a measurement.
{"formula": "CaYAu6", "space_group": "C2/m", "property": "orbital make-up of the electronic states", "method": {"name": "r²SCAN, with Löwdin's projections of the states", "program": "our DFT code", "known_error": "In our tests on 61 crystals, our DFT code and VASP agreed within 0.05 eV on a centre and 1 point on a share nine times in ten, but another choice of orbitals often changes a share by 10 to 60% of itself, and typically moves a centre by 0.1 eV, or by 0.3 for an early metal's d and 0.7 for a metal's p."}, "notes": ["Our DFT code projects the states on free atoms' orbitals, made orthogonal by Löwdin's method, and our own script averages over energy, so counts and shares are approximate.", "A shell's centre is the mean energy of the middle 80% of its filled states, over all its element's atoms, and its marks are the means around their 10% and 90% points. Its count includes its share of the bonds, so a formally empty shell has one too.", "Energies are from the Fermi level, and states are counted down to −12 eV, or −17 for Y 4d. A shell may have gaps between its marks, so its centre is a mean and needn't be a level. Weight in a distant band can pull a mark far out, and the centre too.", "Densities of states are of both spins, and are converged to about 5%, except beside narrow peaks and in dips. Those at the Fermi level are averaged over about 0.1 eV, so beside a steep edge they take in its tail.", "The empty d shell of Ca is projected on for the shares, and not for the counts.", "The d shells of Ca and Y are wide enough to take in part of the neighbours' states, so their weight in the filled states and at the Fermi level can be too high.", "These states are calculated without spin–orbit coupling, which would split Au 5d."], "caution": "Some of these results are doubtful; see the notes after them.", "values": {"filled_shells": {"Y 4d": {"electrons_per_atom": 2.2, "centre_eV": -3.33, "lower_mark_eV": -6.2, "upper_mark_eV": -0.4}, "Au 5d": {"electrons_per_atom": 9.7, "centre_eV": -4.5, "lower_mark_eV": -5.9, "upper_mark_eV": -3.0}}, "states_at_the_fermi_level_per_eV_per_atom": 0.35, "mean_states_per_eV_per_atom_in_ranges_from_the_fermi_level": {"−1.5 to 0 eV": 0.32, "−0.3 to 0 eV": 0.35, "0 to 0.3 eV": 0.36, "0 to 1.5 eV": 0.37}, "shares_at_the_fermi_level_percent": {"Y 4d": 23, "Au 5d": 13, "Ca 3d": 11, "the rest": 53}, "states_at_the_fermi_level_per_eV_per_atom_of_its_element": {"Ca 3d": 0.31, "Y 4d": 0.64, "Au 5d": 0.061}}, "structure": {"cell": {"a": 9.214, "b": 4.439, "c": 8.866, "beta": 118.73}, "sites": [["Ca", "2a", 0, 0, 0], ["Y", "2c", 0, 0, 0.5], ["Au", "4i", 0.2484, 0, 0.8733], ["Au", "4i", 0.2515, 0, 0.3763], ["Au", "4i", 0.4984, 0, 0.2503]], "relaxed_in": "r²SCAN", "starting_structure": "a calculated one from the Alexandria database"}, "ground_state": {"method": "r²SCAN", "program": "our DFT code", "energy_above_hull_meV_per_atom": 54, "magnetic_order": "none"}, "notes_on_the_results": {"notes": ["Within 1.5 eV of the Fermi level the density of states, per eV and atom and averaged over about 0.1 eV, is highest (0.40) at the upper end of that range. Within 1.5 eV of the Fermi level it is lowest (0.23) at the lower end of that range.", "The rest of the states lies in shells that aren't named, such as most elements' outer s, or in no orbital, as between the atoms. At the Fermi level it is so large that the named shells are a poor description. Most metals' empty p shells aren't projected on, so their neighbours' counts and shares take in part of that weight."]}, "run_times": {"this_property": ["Our DFT code, r²SCAN single point with density of states, 2 runs (8 atoms, 9×9×9 k-mesh, 17×17×17 k-mesh for the density of states): 67 to 80 s each on 16 vCPUs (AMD EPYC).", "Of these, the runs added for the analysis of the shells (methods run: r²SCAN) used 21 vCPU-minutes.", "Of these, the runs added for the analysis of the Fermi level (methods run: r²SCAN) used 18 vCPU-minutes.", "A calculation may also rest on runs that weren't added for it."]}}